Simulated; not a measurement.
{"series": "Permittivity and gap: rutile TiO₂, as a (hkl) film clamped to the lattice of RuO₂", "what_changes": "the film's plane", "about": "These values are gathered from the members' own records, and the series may have further members that aren't given here. A pair of members is compared in the methods that have both. The methods disagree on it if two put it in opposite orders, each by more than any stated margin, and it's otherwise too close to tell if one is within that margin. Signs are counted likewise. A percentage is null where the mean size is within the margin. Agreement between methods doesn't show that they're right.", "quantities": [{"quantity": "1000 over the static permittivity normal to the film", "methods_and_checks": ["DFT in VASP at 0 K, in small ordered cells, from structures that the learned potential PET-MAD proposed. Each functional has its own relaxations. A ferroelectric cell's permittivity is that of one frozen domain. So a dopant or strain that makes it more polar can lower it here, and yet raise it at room temperature, by bringing the Curie point nearer. No such permittivity has a check against measurements. Of the checks against measurements that bear on such cells, r²SCAN+rVV10 passed 1 and missed 3, as the members' records say. Undoped rutile TiO₂ is much too soft here. Its permittivity in r²SCAN+rVV10 is about 270 along a and 440 along c, against a measured 90 and 167 at room temperature, and 115 and 251 at 4 K (Samara and Peercy). So it probably turns polar too readily with strain or dopants. In PBEsol even the stress-free crystal distorts, by its vibration at (½, ½, ¼), which the real one doesn't."], "members": [{"member": "(001)", "r²SCAN+rVV10": 4.0, "PBEsol": 2.6, "LDA": 4.9}, {"member": "(100)", "note": "By formal charges, its ions' shifts give a polarisation in µC/cm² of 32.4 in r²SCAN+rVV10, 37 in PBEsol and 31.2 in the LDA. Its own record lists a doubt.", "r²SCAN+rVV10": 8.0, "PBEsol": 9.7, "LDA": 8.4}, {"member": "(101)", "note": "Its own record lists a doubt.", "r²SCAN+rVV10": 3.1, "PBEsol": 1.6, "LDA": 3.9}, {"member": "(110)", "note": "By formal charges, its ions' shifts give a polarisation in µC/cm² of 30.6 in r²SCAN+rVV10, 35.1 in PBEsol and 29.3 in the LDA. Its own record lists a doubt.", "r²SCAN+rVV10": 5.8, "PBEsol": 7.0, "LDA": 6.3}, {"member": "(111)", "note": "In PBEsol a direction is too flat to resolve, so the value may be as low as 0. Its own record lists a doubt.", "r²SCAN+rVV10": 4.0, "PBEsol": 2.0, "LDA": 3.4}], "agreement": {"margin": 0.3, "all methods": {"on_each_member's_sign": {"agree": 5, "disagree": 0}, "on_each_pair's_order": {"agree": 8, "disagree": 1, "too_close_to_tell": 1}}, "PBEsol against r²SCAN+rVV10": {"on_each_member's_sign": {"agree": 5, "disagree": 0}, "on_each_pair's_order": {"agree": 9, "disagree": 0, "too_close_to_tell": 1}, "mean_difference": -0.4, "mean_absolute_difference_as_percent_of_the_mean_size": 31.3, "mean_absolute_difference_in_changes_between_members_as_percent_of_their_mean_size": 87.1}, "LDA against r²SCAN+rVV10": {"on_each_member's_sign": {"agree": 5, "disagree": 0}, "on_each_pair's_order": {"agree": 8, "disagree": 1, "too_close_to_tell": 1}, "mean_difference": 0.4, "mean_absolute_difference_as_percent_of_the_mean_size": 12.9, "mean_absolute_difference_in_changes_between_members_as_percent_of_their_mean_size": 29.3}}}, {"quantity": "1000 over the mean static permittivity", "methods_and_checks": ["DFT in VASP at 0 K, in small ordered cells, from structures that the learned potential PET-MAD proposed. Each functional has its own relaxations. A ferroelectric cell's permittivity is that of one frozen domain. So a dopant or strain that makes it more polar can lower it here, and yet raise it at room temperature, by bringing the Curie point nearer. No such permittivity has a check against measurements. Of the checks against measurements that bear on such cells, r²SCAN+rVV10 passed 1 and missed 3, as the members' records say. Undoped rutile TiO₂ is much too soft here. Its permittivity in r²SCAN+rVV10 is about 270 along a and 440 along c, against a measured 90 and 167 at room temperature, and 115 and 251 at 4 K (Samara and Peercy). So it probably turns polar too readily with strain or dopants. In PBEsol even the stress-free crystal distorts, by its vibration at (½, ½, ¼), which the real one doesn't."], "members": [{"member": "(001)", "r²SCAN+rVV10": 5.3, "PBEsol": 3.8, "LDA": 6.1}, {"member": "(100)", "note": "By formal charges, its ions' shifts give a polarisation in µC/cm² of 32.4 in r²SCAN+rVV10, 37 in PBEsol and 31.2 in the LDA. Its own record lists a doubt.", "r²SCAN+rVV10": 9.6, "PBEsol": 11.8, "LDA": 9.7}, {"member": "(101)", "note": "Its own record lists a doubt.", "r²SCAN+rVV10": 4.5, "PBEsol": 2.7, "LDA": 5.5}, {"member": "(110)", "note": "By formal charges, its ions' shifts give a polarisation in µC/cm² of 30.6 in r²SCAN+rVV10, 35.1 in PBEsol and 29.3 in the LDA. Its own record lists a doubt.", "r²SCAN+rVV10": 8.3, "PBEsol": 10.2, "LDA": 8.4}, {"member": "(111)", "note": "In PBEsol a direction is too flat to resolve, so the value may be as low as 0. Its own record lists a doubt.", "r²SCAN+rVV10": 4.8, "PBEsol": 2.7, "LDA": 4.0}], "agreement": {"margin": 0.3, "all methods": {"on_each_member's_sign": {"agree": 5, "disagree": 0}, "on_each_pair's_order": {"agree": 9, "disagree": 0, "too_close_to_tell": 1}}, "PBEsol against r²SCAN+rVV10": {"on_each_member's_sign": {"agree": 5, "disagree": 0}, "on_each_pair's_order": {"agree": 9, "disagree": 0, "too_close_to_tell": 1}, "mean_difference": -0.26, "mean_absolute_difference_as_percent_of_the_mean_size": 29.2, "mean_absolute_difference_in_changes_between_members_as_percent_of_their_mean_size": 89.8}, "LDA against r²SCAN+rVV10": {"on_each_member's_sign": {"agree": 5, "disagree": 0}, "on_each_pair's_order": {"agree": 9, "disagree": 0, "too_close_to_tell": 1}, "mean_difference": 0.24, "mean_absolute_difference_as_percent_of_the_mean_size": 8.6, "mean_absolute_difference_in_changes_between_members_as_percent_of_their_mean_size": 31.4}}}, {"quantity": "the permittivity between fields of ±1 MV/cm normal to the film", "methods_and_checks": ["DFT in VASP at 0 K, in small ordered cells, from structures that the learned potential PET-MAD proposed. Each functional has its own relaxations. Of the checks against measurements that bear on such cells, r²SCAN+rVV10 passed none and missed 1, as the members' records say."], "members": [{"member": "(001)", "r²SCAN+rVV10": 221.0, "PBEsol": 294.0, "LDA": 190.0}, {"member": "(100)", "note": "Its own record lists a doubt.", "r²SCAN+rVV10": 128.0, "PBEsol": 105.0, "LDA": 121.0}, {"member": "(101)", "note": "Its own record lists a doubt.", "r²SCAN+rVV10": 249.0, "PBEsol": 323.0, "LDA": 218.0}, {"member": "(110)", "note": "Its own record lists a doubt.", "r²SCAN+rVV10": 176.0, "PBEsol": 147.0, "LDA": 162.0}, {"member": "(111)", "note": "Its own record lists a doubt.", "r²SCAN+rVV10": 342.0, "PBEsol": 402.0, "LDA": 316.0}], "agreement": {"margin": 9.5, "all methods": {"on_each_member's_sign": {"agree": 5, "disagree": 0}, "on_each_pair's_order": {"agree": 10, "disagree": 0}}, "PBEsol against r²SCAN+rVV10": {"on_each_member's_sign": {"agree": 5, "disagree": 0}, "on_each_pair's_order": {"agree": 10, "disagree": 0}, "mean_difference": 31.0, "mean_absolute_difference_as_percent_of_the_mean_size": 23.2, "mean_absolute_difference_in_changes_between_members_as_percent_of_their_mean_size": 60.3}, "LDA against r²SCAN+rVV10": {"on_each_member's_sign": {"agree": 5, "disagree": 0}, "on_each_pair's_order": {"agree": 10, "disagree": 0}, "mean_difference": -21.8, "mean_absolute_difference_as_percent_of_the_mean_size": 9.8, "mean_absolute_difference_in_changes_between_members_as_percent_of_their_mean_size": 13.0}}}, {"quantity": "the gap, in eV", "methods_and_checks": ["DFT in VASP at 0 K, in small ordered cells, from structures that the learned potential PET-MAD proposed. Each functional has its own relaxations, but for the hybrids and any G₀W₀, which are on the r²SCAN+rVV10 structures. Of the checks against measurements that bear on such cells, HSE06 passed 1 and missed none, as the members' records say."], "members": [{"member": "(001)", "r²SCAN+rVV10": 2.25, "PBEsol": 1.87, "LDA": 1.86, "HSE06": 3.48, "dielectric-dependent hybrid": 3.04}, {"member": "(100)", "note": "Its own record lists a doubt.", "r²SCAN+rVV10": 2.42, "PBEsol": 2.08, "LDA": 2.02, "HSE06": 3.59, "dielectric-dependent hybrid": 3.24}, {"member": "(101)", "note": "Its own record lists a doubt.", "r²SCAN+rVV10": 2.25, "PBEsol": 1.87, "LDA": 1.86, "HSE06": 3.43, "dielectric-dependent hybrid": 3.02}, {"member": "(110)", "note": "Its own record lists a doubt.", "r²SCAN+rVV10": 2.41, "PBEsol": 2.09, "LDA": 2.01, "HSE06": 3.59, "dielectric-dependent hybrid": 3.21}, {"member": "(111)", "note": "Its own record lists a doubt.", "r²SCAN+rVV10": 2.26, "PBEsol": 1.91, "LDA": 1.86, "HSE06": 3.47, "dielectric-dependent hybrid": 3.08}], "agreement": {"margin": 0.02, "all methods": {"on_each_member's_sign": {"agree": 5, "disagree": 0}, "on_each_pair's_order": {"agree": 6, "disagree": 0, "too_close_to_tell": 4}}, "PBEsol against r²SCAN+rVV10": {"on_each_member's_sign": {"agree": 5, "disagree": 0}, "on_each_pair's_order": {"agree": 6, "disagree": 0, "too_close_to_tell": 4}, "mean_difference": -0.354, "mean_absolute_difference_as_percent_of_the_mean_size": 15.3, "mean_absolute_difference_in_changes_between_members_as_percent_of_their_mean_size": 32.0}, "LDA against r²SCAN+rVV10": {"on_each_member's_sign": {"agree": 5, "disagree": 0}, "on_each_pair's_order": {"agree": 6, "disagree": 0, "too_close_to_tell": 4}, "mean_difference": -0.396, "mean_absolute_difference_as_percent_of_the_mean_size": 17.1, "mean_absolute_difference_in_changes_between_members_as_percent_of_their_mean_size": 6.0}, "HSE06 against r²SCAN+rVV10": {"on_each_member's_sign": {"agree": 5, "disagree": 0}, "on_each_pair's_order": {"agree": 6, "disagree": 0, "too_close_to_tell": 4}, "mean_difference": 1.19, "mean_absolute_difference_as_percent_of_the_mean_size": 51.5, "mean_absolute_difference_in_changes_between_members_as_percent_of_their_mean_size": 30.0}, "dielectric-dependent hybrid against r²SCAN+rVV10": {"on_each_member's_sign": {"agree": 5, "disagree": 0}, "on_each_pair's_order": {"agree": 6, "disagree": 0, "too_close_to_tell": 4}, "mean_difference": 0.8, "mean_absolute_difference_as_percent_of_the_mean_size": 34.5, "mean_absolute_difference_in_changes_between_members_as_percent_of_their_mean_size": 26.0}}}]}